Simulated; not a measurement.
{"formula": "CsSbF6", "space_group": "R-3", "property": "point defect", "of": {"defect": "Sr on Cs's site"}, "method": {"name": "r²SCAN supercell at one k-point, searched from several starting structures in PBEsol, corrected for its size, and set against HSE06's band edges", "program": "VASP 6.6.1, with our DFT code for the band edges and the permittivity, and pydefect 0.10.1 for the correction"}, "notes": ["Charges from +1 to −3 were calculated, in a supercell of 48 atoms whose images lie 9.5 Å apart. There, at one mean-value k-point, away from Γ, VASP relaxed 17 defect structures with PBEsol, and then, with r²SCAN, the best at each charge that the defect held. A relaxation stops, often at its first step in the second functional, once it is predicted to gain under 4 meV more in the first or 8 meV in the second, and that gain is counted. One that runs out of steps may have up to 50 meV left. The size correction (after Kumagai and Oba) uses a static permittivity of 4.6 to 4.8 by axis.", "Only the nearest neighbours are listed, so longer bonds may be left out.", "The remaining notes are on the crystal's structure and ground state.", "The gap of a halide in r²SCAN is typically 25 to 35% too narrow, by our tests."], "caution": "Some of these results are doubtful; see the notes after them.", "values": {"stable_charges": null, "transition_levels": null, "formation_energy_with_fermi_level_at_valence_band_top_eV": null, "formation_energy_with_fermi_level_in_mid_gap_eV": null}, "structure": {"cell": {"a": 7.867, "c": 8.088}, "sites": [["Cs", "3a", 0, 0, 0], ["Sb", "3b", 0, 0, 0.5], ["F", "18f", 0.051, 0.2156, 0.6376]], "relaxed_in": "r²SCAN", "starting_structure": "a measured one from the Crystallography Open Database"}, "ground_state": {"method": "r²SCAN", "program": "our DFT code", "energy_above_hull_meV_per_atom": 0, "magnetic_order": "none"}, "notes_on_the_results": {"notes": ["The band edges are HSE06's, by our DFT code, 7.9 eV apart. Aligned by the mean electrostatic potential, HSE06's valence-band top lies 1.15 eV below r²SCAN's, and its conduction-band bottom 0.44 eV above r²SCAN's, whose gap is 6.27 eV with the supercell's settings. These values leave out spin–orbit coupling, which hardly changes the ground state's gap. Unless it is said below, a deep level stays put while those edges move, so its depth changes by that edge's shift.", "The defect's levels aren't settled, since at a charge of +1, 0, −2 and −3 the whole cell rearranged. Started from the same rearrangement, the perfect supercell gains nothing that matters in PBEsol, so the rearrangement is the defect's own, and reaches too far for this cell.", "The study goes on without counting those runs of the defect, so none of the numbers below is settled. That leaves no calculated state at a charge of +1, −2 and −3, though one there may be stable. It may lie far lower, so any formation energy below may be far too high, and any charge beyond those that were calculated is a guess. As the Fermi level rises through the gap, the defect's charge goes from 0 to −1. (0/−1) lies 6.41 eV above the valence-band top and 1.45 eV below the conduction-band bottom: its hole traps itself on and around one Sb (one with 4 F neighbours). That comes from the closed shell's own orbital, counted from the band edge, which avoids the self-interaction that spreads such a carrier. This level moves with that edge, so HSE06's shift is no part of its depth. In our tests a carrier that spreads this far over its neighbours came out 0.2 to 0.3 eV too deep in a cell of the usual size.", "At a charge of −1, it has 9 F at 2.32 to 3.48 Å, where Cs had 12 F at 3.11 to 3.31 Å (of which 3 F are now 3.33 to 3.89 Å away), and lies 0.7 Å off the site, and 2 F atoms have moved 0.7 to 0.9 Å towards the defect's site. At a charge of 0 the defect has the trapped hole. 36% of its orbital is on one Sb, with 53% in all on five F nearby. The Sb's 4 bonds to F, of 2.01 to 2.19 Å, shorten by between 0.03 and 0.12 Å. Two other bonds of 2.48 Å, each between one F and one Sb, shorten by 0.29 Å.", "Formation energy, not settled: 1.90 eV with the Fermi level in mid-gap (1.90 eV at the valence-band top and 0.46 eV at the conduction-band bottom), under the conditions of growth that favour the defect most, with chemical potentials, counted from the elements at 0 K, of −7.52 eV for Sr and −4.46 eV for Cs, in equilibrium with solid SrSbF₇ (structure by analogy) and solid SrSbF₅ from the Materials Project.", "At a charge of 0 the defect can capture an electron from the conduction-band bottom, which frees 1.45 eV. Its luminescence isn't settled, since its levels aren't, so these numbers are only for information. The atoms then move, by 6.4 amu^½ Å in mass-weighted distance, and give 1.51 eV to phonons, which is more than that, so it gives off no light. Of that relaxation, 0.76 eV is the correction for the cell's size, mostly for the ions' polarisation beyond it. The motion and its forces are only those within the cell. By the forces that set off that motion, the phonons' mean energy is 47 meV, and so the Huang–Rhys factor is 32. The two states' parabolas cross 0.00 eV up, which is the classical barrier to capture without light. Any error in HSE06's gap passes into these energies.", "At a charge of +1, 0, −1 and −3 at least one starting structure didn't settle, or rearranged the whole cell, and is left out.", "These further numbers aren't settled. States at a charge of +1, 0, −2 and −3 aren't counted, since the whole cell rearranged. If they are counted, then by r²SCAN's own states, at +1, 0, −1, −2 and −3, without the trapped one, (+1/−1) lies 1.46 eV below the conduction-band bottom, (−1/−3) lies 0.40 eV below the conduction-band bottom, the uncounted state at a charge of 0 misses being stable by 0.20 eV and the uncounted state at a charge of −2 misses being stable by 0.23 eV. The formation energy in mid-gap is then −0.56 eV, under the conditions of growth that favour the defect most."], "on_the_method": {"known_error": "Twenty donors' levels were 0.15 eV from measured ones on average, but the seven deeper than 0.1 eV were 0.4 off and the worst 1.4; formation energies were 0.5 eV off for Schottky and Frenkel pairs, nearly all in halides, and a like calculation of neutral oxygen vacancies was 0.8 eV off."}}, "run_times": {"this_property": ["Our DFT code, r²SCAN single point (8 atoms, 81 k-points): 8 s on 4 vCPUs (Intel Xeon).", "Our DFT code, HSE06 single point with band energies (8 atoms, 54 k-points, bands at 1 k-point): 19 s on 16 vCPUs (AMD EPYC).", "Our DFT code, r²SCAN single point with band energies (8 atoms, 128 k-points, bands at 4 k-points): 13 s on 4 vCPUs (Intel Xeon).", "Our DFT code, r²SCAN DFPT Γ-point phonons, permittivity and Born charges with their ground state (8 atoms, 81 k-points, further k-points of its own for the field's response): 20 s on 16 vCPUs (AMD EPYC).", "pydefect, finite-size charge corrections, 29 runs: 2 to 3 s each on 4 vCPUs, summing to 69 s.", "Its runs, timed or not, include those on the perfect crystal, and any on an element, but not those behind its hull of competing phases."]}}